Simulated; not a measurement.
{"formula": "Ta6NiAu", "space_group": "Pm-3", "property": "relaxed structure and formation energy", "method": {"name": "r²SCAN", "program": "our DFT code", "known_error": "On alloys and other crystals with few anions or none in our tests, it missed measured formation enthalpies by 0.05 eV per atom and volumes by 1.5% on average. Its competing phases and elements may have used any of our builds. Put on one zero, their energies agreed within 0.13 meV per atom in nine of ten, but about one magnetic run in fifty ended in another state."}, "notes": ["A learned potential took the relaxation's first steps, and DFT finished it. No distortion of lower symmetry was looked for, except any that an order of spins or orbitals brings, so the crystal may be unstable against one.", "The values with spin–orbit coupling rest on a further run, with no atom moved. All the others leave it out. In our tests on six compounds, our DFT code and VASP differed by 0.01 eV per atom on average in the coupling's effect on the formation energy.", "The hull is built from a list of measured and predicted phases of these elements, in the same method. Most of those were relaxed by a learned potential and then loosely by DFT, which in a few left the potential's cell as it was.", "In our tests the cohesive energies of 22 transition metals missed by 0.4 eV per atom on average, and a compound carries its elements' errors in proportion.", "The states at the Fermi level are averaged over about 0.1 eV.", "The formation energy is relative to bcc Ta, ferromagnetic fcc Ni and fcc Au.", "Our list of phases has no other structure of this formula, so none was compared."], "structure": {"cell": {"a": 5.143}, "sites": [["Ta", "6f", 0.2471, 0, 0.5], ["Ni", "1a", 0, 0, 0], ["Au", "1b", 0.5, 0.5, 0.5]], "relaxed_in": "r²SCAN", "before_relaxation": {"source": "a guess, made by putting other elements into a known structure and scaling its cell", "space_group": "Pm-3", "cell": {"a": 5.129}, "sites": [["Ta", "6f", 0.2461, 0, 0.5], ["Ni", "1a", 0, 0, 0], ["Au", "1b", 0.5, 0.5, 0.5]]}}, "values": {"formation_energy_eV_per_atom": -0.051, "energy_above_hull_meV_per_atom": 104, "cohesive_energy_eV_per_atom": 7.03, "band_gap_eV": 0.0, "states_at_fermi_level_per_eV_per_atom": 1.42, "unenhanced_sommerfeld_coefficient_mJ_per_K2_per_mol_of_atoms": 3.34, "density_g_per_cm3": 16.37, "volume_Å3_per_atom": 17.0, "magnetic_order": "none", "formation_energy_with_spin_orbit_eV_per_atom": -0.068, "band_gap_with_spin_orbit_eV": 0.0, "states_at_fermi_level_with_spin_orbit_per_eV_per_atom": 1.4, "dimensions_of_bonding": 3, "is_polar": false, "nearest_neighbours_Å": {"Ta–Ta": 2.54, "Ta–Ni": 2.87, "Ta–Au": 2.88}, "neighbours": {"Ta": "10 Ta (1 at 2.54, 1 at 2.60 and 8 at 3.15 Å), 2 Ni at 2.87 Å and 2 Au at 2.88 Å", "Ni": "12 Ta at 2.87 Å [icosahedron]", "Au": "12 Ta at 2.88 Å [icosahedron]"}, "lowest_mixture_of_other_formulas": [{"formula": "Ta8Au", "space_group": "I4/mmm", "share_of_atoms": 0.433, "formation_energy_eV_per_atom": -0.062, "structure_is_from": "Alexandria"}, {"formula": "Ta2Ni", "space_group": "I4/mcm", "share_of_atoms": 0.375, "formation_energy_eV_per_atom": -0.253, "structure_is_from": "the Materials Project"}, {"formula": "Ta3Au2", "space_group": "I4/mmm", "share_of_atoms": 0.192, "formation_energy_eV_per_atom": -0.172, "structure_is_by_analogy": true}], "energy_above_that_mixture_meV_per_atom": 104}, "notes_on_the_results": {"notes": ["No lower state came from starting with parallel or opposed spins. The first, coarse run had moments, which died in the relaxation."]}, "run_times": {"relaxation_and_ground_state": ["The learned potential PET-OMat, first guess at the structure, which DFT may not use (8 atoms): 13 s on 4 vCPUs (AMD EPYC).", "Our DFT code, r²SCAN single point, 12 runs: from 6 s (8 atoms, 256 k-points, light settings) to 27 s (8 atoms, 250 k-points, spin-polarised, light settings) on 4 vCPUs (AMD EPYC), summing to 2.8 min.", "Our DFT code, r²SCAN single point, 3 runs (16 atoms, spin-polarised, light settings): from 13 s (5×5×5 k-mesh) to 18 s (128 k-points) on 16 vCPUs (AMD EPYC), summing to 44 s.", "Our DFT code, r²SCAN relaxation, 2 runs (8 atoms, 250 k-points, spin-polarised, 4 steps): 10 s each on 16 vCPUs (AMD EPYC).", "Our DFT code, r²SCAN single point with band energies (8 atoms, 432 k-points, bands at 100 k-points): 17 s on 4 vCPUs (AMD EPYC).", "Our DFT code, r²SCAN single point with density of states (8 atoms, 128 k-points, 1,024-point k-mesh for the density of states): 11 s on 4 vCPUs (Intel Xeon).", "Our DFT code, r²SCAN+SOC single point with density of states (8 atoms, 128 k-points, 1,024-point k-mesh for the density of states): 13 s on 16 vCPUs (AMD EPYC).", "Together these used 35 vCPU-minutes."]}}